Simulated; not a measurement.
{"formula": "YScRu4", "space_group": "F-43m", "property": "Mössbauer parameters", "of": {"nucleus": "99Ru"}, "method": {"name": "r²SCAN", "program": "dft", "known_error": "In our tests its isomer shifts missed 11 measured ones by 0.06 mm/s on average, of a range of 1.9."}, "notes": ["The parameters are for atoms at rest. Velocities are for the γ ray of 89.4 keV. The coupling is eQVzz, for the excited level's tabulated quadrupole moment Q of +231 mb (Stone, IAEA, INDC(NDS)-0833, 2021).", "The hyperfine field rests on the calculated magnetic order, leaves out its orbital and dipolar parts, which can be as large, and isn't given as a value. In our tests on two oxides, with parallel spins, it was 0.9 and 2.9 times the measured one.", "The isomer shift is against Ru metal, from the density at the nucleus by a straight line that is fitted to the measured shifts of 11 sites. Four of those are complex ions, which we calculated in salts of our own choice. We haven't compared this nucleus's calculated couplings with measured ones.", "The gradients are those of the magnetic state, whose order, uneven filling of the orbitals or slight distortion can give a site a gradient or an asymmetry that the structure's symmetry forbids."], "caution": "The crystal's structure or ground state is in some doubt; see the notes after the results.", "values": {"sites": {"Ru": {"isomer_shift_mm_per_s": 0.17, "quadrupole_coupling_mm_per_s": -0.14, "Vzz_1e21_V_per_m2": -1.81, "asymmetry": 0, "Vzz_axis": "along ⟨111⟩", "contact_hyperfine_field_T": null}}}, "structure": {"cell": {"a": 7.407}, "sites": [["Y", "4a", 0, 0, 0], ["Sc", "4c", 0.25, 0.25, 0.25], ["Ru", "16e", 0.6246, 0.6246, 0.6246]], "relaxed_in": "r²SCAN", "starting_structure": "a calculated one from the Alexandria database"}, "ground_state": {"method": "r²SCAN", "program": "dft", "energy_above_hull_meV_per_atom": 48, "magnetic_order": "ferromagnetic", "kind_of_order_is_decided_in_this_method": false}, "notes_on_the_results": {"notes": ["At Ru the calculation gives a contact hyperfine field of −4.2 T, counted as positive along the crystal's net spin moment.", "By Löwdin's projections, Ru's d orbitals hold 7.32 electrons, and dxy + dx²−y² − (dxz + dyz)/2 − dz² is +0.25, with z along the axis of Vzz. These counts move charge from anions to cations, so they compare only between sites with like neighbours, and to about 0.03 electron. A positive imbalance makes Vzz more positive, but uneven p orbitals, which aren't counted, often outweigh it.", "The remaining notes are on the crystal's structure and ground state.", "The magnetic order is undecided, since the lowest states are too close to rank with confidence. DFT often gives a metal weak moments that the real one lacks, so this one's may not be real."]}, "run_times": {"this_property": ["r²SCAN single point with electric field gradients (6 atoms, 16×16×16 k-mesh, spin-polarised): 32 s on 16 vCPUs (AMD EPYC).", "r²SCAN single point with electric field gradients (6 atoms, 12×12×12 k-mesh, spin-polarised): 57 s on 4 vCPUs (AMD EPYC).", "r²SCAN single point (6 atoms, 1,024 k-points, spin-polarised): 37 s on 4 vCPUs (AMD EPYC).", "Together these used 15 vCPU-minutes."]}}